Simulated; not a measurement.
{"formula": "Ti2Fe5AlB2", "space_group": "P4/mbm", "property": "relaxed structure and formation energy", "method": {"name": "r²SCAN", "program": "dft", "known_error": "On magnetic metals in our tests, it missed measured formation enthalpies by 0.08 eV per atom and volumes by 2% on average. Its competing phases and elements may have used any of our builds. Put on one zero, their energies agreed within 0.13 meV per atom in nine of ten, but about one magnetic run in fifty ended in another state."}, "notes": ["A learned potential took the relaxation's first steps, and DFT finished it. No distortion of lower symmetry was looked for, except any that an order of spins or orbitals brings, so the crystal may be unstable against one.", "The hull is built from a list of measured and predicted phases of these elements, in the same method. Most of those were relaxed by a learned potential and then loosely by DFT, which in a few left the potential's cell as it was.", "In our tests the cohesive energies of 22 transition metals missed by 0.4 eV per atom on average, and a compound carries its elements' errors in proportion.", "The states at the Fermi level are averaged over about 0.1 eV.", "A label such as Fe1 counts that element's sites, in the structure's order.", "Our list of phases has no other structure of this formula, so none was compared.", "r²SCAN puts the magnetic metals Cr, Fe and Co too low in energy beside many of their compounds, so one that has been made can seem unstable, most of all where that element is among its competing phases. In our tests, the formation energies of CoSb, Co₂P, Zr₂Co, HfCo₂, FeGe, FeSi and Cr₃Si lay about 0.1 to 0.2 eV per atom above measured ones, but those of Pt's alloys with Cr or Fe (CrPt₃, FePt, FePt₃ and Fe₃Pt) lay about as far below.", "r²SCAN can give a metal moments that are too large, or that the real one lacks, and can choose the wrong order."], "values": {"formation_energy_eV_per_atom": -0.322, "energy_above_hull_meV_per_atom": 153, "cohesive_energy_eV_per_atom": 5.19, "band_gap_eV": 0.0, "states_at_fermi_level_per_eV_per_atom": 0.6, "unenhanced_sommerfeld_coefficient_mJ_per_K2_per_mol_of_atoms": 1.42, "density_g_per_cm3": 6.54, "volume_Å3_per_atom": 10.75, "magnetic_order": "ferrimagnetic", "kind_of_order_is_decided_in_this_method": true, "net_moment_μB_per_formula_unit": 4.63, "dimensions_of_bonding": 3, "is_polar": false, "nearest_neighbours_Å": {"Fe–B": 2.06, "Ti–B": 2.42, "Fe–Al": 2.46}, "neighbours": {"Ti": "3 B (1 at 2.42 and 2 at 2.55 Å), 10 Fe (2 at 2.58, 4 at 2.66 and 4 at 2.70 Å) and 2 Ti at 3.01 Å", "Fe1": "4 B at 2.10 Å, 4 Fe at 2.44 Å and 4 Ti at 2.58 Å", "Fe2": "2 B at 2.06 Å (94° apart), 4 Fe (1 at 2.44, 1 at 2.53 and 2 at 2.75 Å), 2 Al at 2.46 Å and 4 Ti (2 at 2.66 and 2 at 2.70 Å)", "Al": "8 Fe at 2.46 Å [cube]", "B": "6 Fe (4 at 2.06 and 2 at 2.10 Å) and 3 Ti (1 at 2.42 and 2 at 2.55 Å)"}, "shortest_distances_of_other_pairs_Å": {"Al–Al": 3.01, "Ti–Al": 3.12}, "lowest_mixture_of_other_formulas": [{"formula": "Fe3Al", "space_group": "R-3m", "share_of_atoms": 0.4, "formation_energy_eV_per_atom": -0.188, "structure_is_from": "our own calculations"}, {"formula": "TiB2", "space_group": "P6/mmm", "share_of_atoms": 0.3, "formation_energy_eV_per_atom": -1.115, "structure_is_from": "the Materials Project"}, {"formula": "TiFe2", "space_group": "Fd-3m", "share_of_atoms": 0.3, "formation_energy_eV_per_atom": -0.218, "structure_is_by_analogy": true}], "energy_above_that_mixture_meV_per_atom": 153}, "structure": {"cell": {"a": 8.448, "c": 3.013}, "sites": [["Ti", "4g", 0.1751, 0.6751, 0], ["Fe", "2c", 0, 0.5, 0.5], ["Fe", "8j", 0.0685, 0.2196, 0.5], ["Al", "2a", 0, 0, 0], ["B", "4g", 0.3775, 0.8775, 0]], "relaxed_in": "r²SCAN", "before_relaxation": {"source": "a calculated one from the Alexandria database", "space_group": "P4/mbm", "cell": {"a": 8.6, "c": 2.883}, "sites": [["Ti", "4g", 0.1753, 0.6753, 0], ["Fe", "2c", 0, 0.5, 0.5], ["Fe", "8j", 0.0689, 0.2185, 0.5], ["Al", "2a", 0, 0, 0], ["B", "4g", 0.3771, 0.8771, 0]]}}, "notes_on_the_results": {"notes": ["The formation energy is relative to ω-Ti (lower in r²SCAN than its usual form), ferromagnetic bcc Fe, fcc Al and α-rhombohedral B.", "The TiFe₂ in the mixture lies 7 meV per atom below a measured form, which is in space group P6_3/mmc (COD 1539904)."]}, "run_times": {"relaxation_and_ground_state": ["The learned potential PET-OMat, first guess at the structure, which DFT may not use (20 atoms): 12 s on 4 vCPUs (AMD EPYC).", "r²SCAN single point, 4 runs (20 atoms, spin-polarised): from 45 s (40 k-points) to 78 s (144 k-points, light settings) on 4 vCPUs (AMD EPYC), summing to 4.1 min.", "r²SCAN single point (20 atoms, 144 k-points, spin-polarised, light settings): 5.2 min on 16 vCPUs (AMD EPYC).", "r²SCAN relaxation, 9 runs (spin-polarised): from 23 s (20 atoms, 192 k-points, 6 steps) to 68 s (40 atoms, 96 k-points, 7 steps) on 16 vCPUs (AMD EPYC), summing to 6.0 min.", "r²SCAN single point, 8 runs (20 atoms, light settings): from 13 s (144 k-points) to 25 s (126 k-points, spin-polarised) on 4 vCPUs (AMD EPYC), summing to 2.8 min.", "r²SCAN single point, 74 runs (spin-polarised): from 9 s to 4.7 min (both of those: 20 atoms, 144 k-points, light settings) on 16 vCPUs, summing to 35 min.", "r²SCAN single point with band energies (20 atoms, 400 k-points, bands at 125 k-points, spin-polarised): 35 s on 16 vCPUs (AMD EPYC).", "Together these used 13 vCPU-hours."]}}